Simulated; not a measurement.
{"formula": "Cu6Br5Cl", "space_group": "P3m1", "property": "refractive index and optical absorption", "method": {"name": "r²SCAN+rVV10 by independent particles, moved to HSE06's gap, without excitons, local fields, phonons or spin–orbit coupling", "program": "dft", "known_error": "In our tests on 54 crystals with direct gaps over 1.2 eV, it missed the refractive index measured below the gap by 3% on average, while Abbe numbers were about a quarter too high, and absorption near the edge was often only half the measured."}, "notes": ["Local fields would lower the index and the absorption most for light polarised perpendicular to its layers. In our tests on four layered semiconductors, that index less the one within the layers was 0.2 to 0.6 too high, so a large birefringence may be half the real one, and a small one many times too small or of the wrong sign.", "The onsets share the error of HSE06's gap. In our tests on 80 compounds of Cu or Ag, HSE06 missed the measured gap by 0.35 eV on average, and was usually too narrow.", "The remaining notes are on the crystal's structure and ground state.", "r²SCAN binds monovalent Cu in halides too weakly against divalent Cu and the metal, by 0.3 to 0.5 eV for each Cu atom in our tests against measurement. So it makes the real CuCl, CuBr and CuI unstable, and halides with less Cu too stable.", "r²SCAN+rVV10 puts Cu's and Ag's filled d levels too high, so such a compound's gap is typically 1 to 2 eV too narrow, and can close."], "values": {"refractive_index_at_long_wavelengths": 2.1, "electronic_permittivity": 4.42, "refractive_index_at_589_nm": 2.18, "refractive_index_at_589_nm_by_polarisation": {"across c": 2.16, "along c": 2.23}, "birefringence_at_long_wavelengths": 0.057, "birefringence_at_589_nm": 0.078, "abbe_number": null, "onset_of_direct_absorption_at_1_per_μm_eV": 2.68, "onset_above_band_gap_eV": 0.05, "onset_of_direct_absorption_at_10_per_μm_eV": 4.65, "direct_absorption_at_589_nm_per_μm": 0, "efficiency_of_an_ideal_solar_cell_0.5_μm_thick_by_direct_absorption_percent": 8.6}, "structure": {"cell": {"a": 3.851, "c": 19.73}, "sites": [["Cu", "1a", 0, 0, 0], ["Cu", "1a", 0, 0, 0.3238], ["Cu", "1a", 0, 0, 0.6605], ["Cu", "1b", "1/3", "2/3", 0.594], ["Cu", "1b", "1/3", "2/3", 0.9336], ["Cu", "1c", "2/3", "1/3", 0.2529], ["Br", "1a", 0, 0, 0.5359], ["Br", "1a", 0, 0, 0.8754], ["Br", "1b", "1/3", "2/3", 0.0582], ["Br", "1b", "1/3", "2/3", 0.7187], ["Br", "1c", "2/3", "1/3", 0.3802], ["Cl", "1a", 0, 0, 0.2068]], "relaxed_in": "r²SCAN+rVV10", "starting_structure": "a calculated one, made by putting other elements into a structure from the Materials Project or the Crystallography Open Database and relaxing it with the learned potential PET-OMat"}, "ground_state": {"method": "r²SCAN+rVV10", "program": "dft", "energy_above_hull_meV_per_atom": 51, "magnetic_order": "none"}, "notes_on_the_results": {"notes": ["Every transition is moved up by 1.20 eV, which makes the least direct gap 2.67 eV, as in HSE06. The band gap in HSE06 is 2.64 eV, and without phonons nothing is absorbed between the two.", "The transition across r²SCAN+rVV10's least direct gap, at Γ, is weak: its Kane energy 2|p|²/m is 0.86 eV, as a mean over polarisations (1.3 across c and 0.00 along c). That is summed over the 6 transitions within about 0.03 eV of the lowest. The first transition at that point whose mean Kane energy is 1 eV or more lies 2.43 eV higher.", "The polarisations' onsets lie close together: their spread, from where one reaches 1 per μm to where all do, is 0.04 eV.", "Up to 10 eV, the mean ε₂, smoothed by 0.1 eV, has peaks of 4.9 at 7.4 eV and 8.8 at 8.7 eV.", "The mean index rises by 0.0915 from 656 to 486 nm, for an Abbe number of 12.9, which doesn't count, since the crystal absorbs at or near those wavelengths.", "Sunlight (AM1.5G) offers 4.7 mA/cm² above the band gap of 2.64 eV, of which a film 500 nm thick on a mirror, with no reflection at its front, absorbs 4.0. With only the radiative loss of a perfect absorber with that gap, a film's efficiency would be 8.6%."]}, "run_times": {"this_property": ["HSE06 single point with band energies (12 atoms, 98 k-points, bands at 5 k-points): 2.9 min on 16 vCPUs (Intel Xeon).", "r²SCAN+rVV10 single point with independent-particle optics (12 atoms, 144 k-points, 127 bands, k·p interpolation between the k-points): 2.6 min on 4 vCPUs (Intel Xeon).", "r²SCAN+rVV10 single point with independent-particle optics (12 atoms, 144 k-points, 1 k-point for the optics, 18 empty bands): 97 s on 4 vCPUs (Intel Xeon).", "Together these used 64 vCPU-minutes."]}}